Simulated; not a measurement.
{"formula": "Na2Ge3P3", "space_group": "C2/m", "property": "point defect", "of": {"defect": "Si on P's site", "site": ["P", "4i", 0.373, 0, 0.4373]}, "method": {"name": "r²SCAN supercell at one k-point, searched from several starting structures in PBEsol, corrected for its size, and set against HSE06's band edges", "program": "VASP 6.6.1, with our DFT code for the band edges and the permittivity, and pydefect 0.10.1 for the correction", "known_error": "Twenty-four acceptors' levels were 0.26 eV from measured ones on average, and mostly too deep; formation energies were 0.5 eV off for Schottky and Frenkel pairs, nearly all in halides, and a like calculation of neutral oxygen vacancies was 0.8 eV off."}, "notes": ["Only the nearest neighbours are listed, so longer bonds may be left out.", "The remaining notes are on the crystal's structure and ground state.", "The gap in r²SCAN is typically 20 to 30% too narrow, by our tests."], "caution": "Some of these results are doubtful; see the notes after them.", "values": {"host_band_gap_eV": 1.73, "stable_charges": [0, -1], "further_charges_may_be_stable": true, "transition_levels": [{"charges": "0/-1", "above_valence_band_eV": null, "below_conduction_band_eV": null}], "formation_energy_with_fermi_level_at_valence_band_top_eV": {"0": null, "-1": 1.73}, "formation_energy_with_fermi_level_in_mid_gap_eV": 0.87, "growth_for_these_energies": {"favours_the_defect": "most", "chemical_potentials_from_elements_at_0_K_eV": {"Si": -0.28, "P": -0.24}, "in_equilibrium_with": ["elemental Ge", "solid Na₂SiP₂ (structure by analogy)"]}}, "structure": {"cell": {"a": 17.614, "b": 3.615, "c": 11.374, "beta": 93.06}, "sites": [["Na", "4i", 0.1531, 0, 0.0345], ["Na", "4i", 0.1674, 0, 0.3608], ["Ge", "4i", 0.01, 0, 0.207], ["Ge", "4i", 0.0433, 0, 0.5885], ["Ge", "4i", 0.3273, 0, 0.2376], ["P", "4i", 0.2522, 0, 0.804], ["P", "4i", 0.373, 0, 0.4373], ["P", "4i", 0.4356, 0, 0.1288]], "relaxed_in": "r²SCAN", "starting_structure": "a calculated one from the Open Quantum Materials Database"}, "ground_state": {"method": "r²SCAN", "program": "our DFT code", "energy_above_hull_meV_per_atom": 0, "magnetic_order": "none"}, "notes_on_the_results": {"notes": ["Charges from +1 to −1 were calculated, in a supercell of 48 atoms whose images lie 10.3 Å apart. There, at one mean-value k-point, away from Γ, VASP relaxed ten defect structures with PBEsol, and then, with r²SCAN, the best at each charge that the defect held. A relaxation stops, often at its first step in the second functional, once it is predicted to gain under 4 meV more in the first or 8 meV in the second, and that gain is counted. One that runs out of steps may have up to 50 meV left. The size correction (after Kumagai and Oba) uses a static permittivity of 11.3 to 13.0 by axis. Of three sites it is on the one that is lowest at a charge of −1, by 0.28 and 0.64 eV in PBEsol. Its other charges were started only there, and on another site its levels may differ.", "Aligned by the mean electrostatic potential, HSE06's valence-band top lies 0.19 eV below r²SCAN's, and its conduction-band bottom 0.15 eV above r²SCAN's, whose gap is 1.39 eV with the supercell's settings. Unless it is said below, a deep level stays put while those edges move, so its depth changes by that edge's shift.", "The level (0/−1) isn't settled: at a charge of 0, the search for a trapped hole found only one that has at most a quarter of its orbital on any one atom, and whose depth this method can't give. It isn't known whether the defect can turn positive.", "At a charge of −1, it has 3 Ge at 2.40 Å, where P had 3 Ge at 2.36 Å.", "These further numbers aren't settled. A state at a charge of 0 isn't counted, since a carrier might trap itself more deeply. If it is counted, then by r²SCAN's own states, at +1, 0 and −1, (0/−1) lies 0.08 eV inside the valence band. A carrier in a wide orbital is counted from its band edge there, and moves with it from r²SCAN to HSE06. The energy of a hole in a wide orbital depends on the cell. At its one k-point, the perfect crystal's highest filled level lies 0.44 eV below the valence-band top. At a charge of 0 the search for a trapped hole found one that is bound by 0.27 eV, but only 24% of it lies on its leading atom. The distortion that traps the hole costs 0.29 eV, so that its light would peak at 1.16 eV.", "These numbers aren't settled, and are only for information. With the Fermi level at the valence-band top, the formation energy came out at 2.24 eV at a charge of +1 and 1.68 eV or less at 0. A bound isn't a run's energy, but that of the next charge with a weakly bound carrier added."]}, "run_times": {"this_property": ["Our DFT code, r²SCAN single point (16 atoms, 48 k-points): 19 s on 4 vCPUs (Intel Xeon).", "Our DFT code, HSE06 single point with band energies (16 atoms, 60 k-points, bands at 6 k-points): 2.5 min on 32 vCPUs (Intel Xeon).", "Our DFT code, r²SCAN single point with band energies (16 atoms, 60 k-points, bands at 4 k-points): 24 s on 4 vCPUs (Intel Xeon).", "Our DFT code, r²SCAN DFPT Γ-point phonons, permittivity and Born charges with their ground state (16 atoms, 60 k-points, further k-points of its own for the field's response): 80 s on 16 vCPUs (AMD EPYC).", "pydefect, finite-size charge corrections, 24 runs: 2 to 3 s each on 4 vCPUs (AMD EPYC), summing to 57 s.", "Its runs, timed or not, include those on the perfect crystal, and any on an element, but not those behind its hull of competing phases."]}}